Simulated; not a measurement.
{"formula": "BaTeSe", "space_group": "Imm2", "property": "optical response and colour of a metal", "method": {"name": "r²SCAN+rVV10", "program": "dft", "known_error": "In our tests on 21 metals, its reflectance near 633 nm missed the measured one by 4 percentage points in the median, but by 19 to 28 in copper, TiN and AuAl₂, and in an earlier test by 38 in VN."}, "notes": ["The spectrum is that of independent particles, without local fields or spin–orbit coupling. The free electrons' damping isn't calculated, but taken as 0.1 eV. The transitions between bands are smeared by 0.1 eV, and their lifetimes, which would smooth peaks and dips, are left out.", "A reflectance is a flat surface's at normal incidence, and the colour is that of its mirror reflection in daylight. They and ε are means over polarisations. The film is free-standing and has that mean ε, and the sunlight is AM1.5G. The sphere is far smaller than the wavelength, and a value for a range is a mean over photon energy. The dip is the lowest clear local minimum from 390 to 750 nm, and its place is only rough.", "The lowest plasmon is taken as the first energy at which ε₁ rises through zero with an ε₂ under 2, or under 5 if that zero is sharp. The strongest peak of energy loss can lie far higher. Over 8 eV ε₁ often grazes zero, so the plasmon can be many eV wide, and another zero could have counted. Its energy hasn't been tested against measurement."], "values": {"unscreened_plasma_energy_of_free_electrons_eV": 3.55, "least_unscreened_plasma_energy_over_polarisations_eV": 0.22, "polarisation_of_plasmon_and_onset": "along b", "lowest_plasmon_eV": 10.62, "interband_onset_eV": 0.98, "reflectance_percent": {"450 nm": 29, "550 nm": 29, "633 nm": 34, "650 nm": 35}, "permittivity_at_633_nm": {"ε1": 5.9, "ε2": 1.7}, "dip_in_reflectance": {"wavelength_nm": 480, "reflectance_percent": 26}, "interband_ε2": {"0.5 eV": 0.21, "0.75 eV": 0.19, "1 eV": 2.1, "1.25 eV": 1.5, "1.5 eV": 1.0, "2 eV": 1.5, "3 eV": 12, "5 eV": 6.8}, "colour_CIELAB": {"L*": 61, "a*": 5, "b*": 2, "C*": 5}, "sunlight_absorbed_by_an_opaque_piece_percent": 62, "daylight_through_a_10_nm_film_percent": 70, "width_of_hyperbolic_range_eV": 1.62, "absorption_of_a_small_sphere_in_water_um2_per_um3": {"400 to 700 nm": 14, "700 to 1350 nm": 5.7}, "mean_interband_ε2_from_800_to_2500_nm": 1.1}, "structure": {"cell": {"a": 4.401, "b": 5.504, "c": 17.458}, "sites": [["Ba", "2a", 0, 0, 0], ["Ba", "2a", 0, 0, 0.2821], ["Te", "2a", 0, 0, 0.4767], ["Te", "2a", 0, 0, 0.6512], ["Se", "2a", 0, 0, 0.8092], ["Se", "2b", 0, 0.5, 0.6439]], "relaxed_in": "r²SCAN+rVV10", "starting_structure": "a calculated one from the Alexandria database"}, "ground_state": {"method": "r²SCAN+rVV10", "program": "dft", "energy_above_hull_meV_per_atom": 101, "magnetic_order": "none"}, "notes_on_the_results": {"notes": ["The free electrons' plasma energy is 3.55 eV (1.8 along a, 5.9 along b and 0.2 along c). The plasmon is given for light polarised along b, where the crystal conducts best. That polarisation's ε₁ first rises through zero at 2.41 eV, but with an ε₂ of 2.2 that is too damped to count as a plasmon. With such a loss a zero counts only if its width is under a fifth of its energy, and this one's width is 0.67 eV. The lowest zero that is sharp, or has little loss, is the plasmon at 10.62 eV. By axis, the lowest plasmons are: 0.77 eV along a, none under 8 eV (a zero at 2.41 eV is too damped) along b and none under 8 eV (a zero at 5.93 eV is too damped) along c.", "Up to 8 eV, the mean ε₂ of the transitions between bands has local peaks of 2.5 at 1.1 eV, 13 at 2.9 eV and 6.9 at 5.2 eV. For light polarised along b, the ε₂ of the transitions between bands first reaches 1 at 0.98 eV. A clear window, in which it stays under 1 just above the plasmon, is looked for only where the plasmon lies under 5 eV.", "At 633 nm, by axis, ε is 4.9 + 0.37i along a, −2.7 + 3.0i along b and 15 + 1.8i along c. Depending on the polarisation, it reflects 14% along a, 51% along b and 36% along c, a contrast of 37 points.", "Between 0.5 and 5 eV, a small sphere of it in water absorbs with its most prominent peak at 1.92 eV, where its cross-section for each volume is 23 μm² per μm³ and ε is −3.1 + 3.0i for the polarisation that absorbs most. By 5 eV that cross-section has risen further, to 58. The sphere's plasmon needs ε₁ near −3.5 and a small ε₂.", "From 0.3 eV, the lowest energy that is looked at, to 1.92 eV the crystal is hyperbolic: ε₁ is negative for one polarisation and positive for another, and in both larger in size than ε₂. The loss matters least at 0.87 eV, where ε is 1.2 + 0.51i along a, −37 + 5.7i along b and 16 + 0.97i along c. Its upper end is set by the negative ε₁, and just beyond it ε is −3.0 + 3.0i along b."]}, "run_times": {"this_property": ["r²SCAN+rVV10 single point with independent-particle optics (6 atoms, 288 k-points, 144-point k-mesh for the optics, 110 bands, k·p interpolation between the k-points): 82 s on 4 vCPUs (AMD EPYC)."]}}